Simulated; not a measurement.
{"formula": "Ba9La2S12", "space_group": "C2/m", "property": "refractive index and optical absorption", "method": {"name": "r²SCAN+rVV10 by independent particles, moved to HSE06's gap, without excitons, local fields, phonons or spin–orbit coupling", "program": "dft", "known_error": "In our tests on 54 crystals with direct gaps over 1.2 eV, it missed the refractive index measured below the gap by 3% on average, while Abbe numbers were about a quarter too high, and absorption near the edge was often only half the measured."}, "notes": ["r²SCAN+rVV10 misplaces the f levels of La, so the transitions from or to them are unreliable.", "The onsets share the error of HSE06's gap. In our tests on 150 semiconductors to which it gave 1 to 4 eV, HSE06 missed the measured gap by 0.3 eV on average, and was up to about 1 eV too narrow in ionic ones.", "Coordinates of k are in the reciprocal axes of the conventional cell.", "The remaining notes are on the crystal's structure and ground state.", "The gap in r²SCAN+rVV10 is typically 20 to 30% too narrow, by our tests."], "values": {"refractive_index_at_long_wavelengths": 2.14, "electronic_permittivity": 4.58, "refractive_index_at_589_nm": 2.24, "refractive_index_at_589_nm_by_polarisation": {"along b": 2.24, "along a": 2.24, "perpendicular to the ab plane": 2.25}, "birefringence_at_long_wavelengths": 0.007, "birefringence_at_589_nm": 0.01, "abbe_number": 14, "onset_of_direct_absorption_at_1_per_μm_eV": 3.31, "onset_above_band_gap_eV": 0.16, "onset_of_direct_absorption_at_10_per_μm_eV": 3.5, "direct_absorption_at_589_nm_per_μm": 0, "efficiency_of_an_ideal_solar_cell_0.5_μm_thick_by_direct_absorption_percent": 2.0}, "structure": {"cell": {"a": 7.716, "b": 13.362, "c": 14.67, "beta": 100.1}, "sites": [["Ba", "2a", 0, 0, 0], ["Ba", "4g", 0, 0.3305, 0], ["Ba", "4i", 0.2591, 0, 0.741], ["Ba", "8j", 0.2406, 0.3395, 0.7407], ["La", "4h", 0, 0.1667, 0.5], ["S", "4i", 0.0972, 0, 0.3874], ["S", "4i", 0.3757, 0, 0.1253], ["S", "8j", 0.123, 0.1664, 0.8685], ["S", "8j", 0.1451, 0.3173, 0.3874]], "relaxed_in": "r²SCAN+rVV10", "starting_structure": "a calculated one from the Materials Project"}, "ground_state": {"method": "r²SCAN+rVV10", "program": "dft", "energy_above_hull_meV_per_atom": 51, "magnetic_order": "none"}, "notes_on_the_results": {"notes": ["Every transition is moved up by 0.62 eV, which makes the least direct gap 3.31 eV, as in HSE06. The band gap in HSE06 is 3.16 eV, and without phonons nothing is absorbed between the two.", "The transition across r²SCAN+rVV10's least direct gap, at the zone-boundary point k = (0.5, 0.5, −0.5), is weak: its Kane energy 2|p|²/m is 0.99 eV, as a mean over polarisations. That is summed over the 2 transitions within about 0.03 eV of the lowest. The first transition at that point whose mean Kane energy is 1 eV or more lies 0.04 eV higher.", "The polarisations' onsets lie close together: their spread, from where one reaches 1 per μm to where all do, is 0.01 eV.", "Up to 10 eV, the mean ε₂, smoothed, has a peak of 6.8 at 7.8 eV.", "Sunlight (AM1.5G) offers 1.2 mA/cm² above the band gap of 3.16 eV, of which a film 500 nm thick on a mirror, with no reflection at its front, absorbs 0.8 by direct transitions. With only the radiative loss of a perfect absorber with that gap, a film's efficiency would be 2.0%."]}, "run_times": {"this_property": ["HSE06 single point with band energies (23 atoms, 12 k-points, bands at 5 k-points): 33 s on 32 vCPUs (AMD EPYC).", "r²SCAN+rVV10 single point with independent-particle optics, 2 runs (23 atoms, 32 k-points): 38 s (1 k-point for the optics, 122 empty bands) and 21 min (197 empty bands) on 16 vCPUs (AMD EPYC).", "Together these used 6.0 vCPU-hours."]}}